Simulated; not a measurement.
{"fragment": "CH3NC(CH3)NCH", "formula": "C4H7N2", "face": "Ru(10-15)", "about": "Part of a network of reactions for the thermal atomic layer deposition of Ru on itself. The slab was cut from the crystal at rev-vdW-DF2's lattice (a = 2.711, c = 4.276 Å), and is 7.2 Å thick, with its lowest 50% of atoms held. It has narrow (0001) terraces, between steps of both close-packed sorts. In rev-vdW-DF2's tests of this slab with Cl, CO and an adatom, a finer k-mesh than the energies' moved an energy of adsorption by up to 0.01 eV (0.6%), a wider cell (where the site was the same) by 0.01 eV (0.6%), and more held layers by 0.13 eV (7.0%), where the percentages are of those energies' mean size.", "method": "Plane-wave PAW DFT. rev-vdW-DF2 made the structures and vibrations, from starts that learned potentials proposed, and r²SCAN+rVV10, optB88-vdW and RPBE are single points on those structures. optB88-vdW is close kin to rev-vdW-DF2, so their agreement shows little, and RPBE has no dispersion, so it binds large fragments too weakly. A star marks what is adsorbed. Each fragment is alone in its cell on a clean face, where a film that grows is crowded and rough. Energies are electronic, with no zero-point energy unless they say so. The slab is Ru80, with its lowest 40 atoms held, in a cell of 1.35 nm² by 25 Å, with a dipole correction. Its k-mesh is 2×2 shifted for structures and 3×3 for energies, which are extrapolated from a Gaussian smearing of 0.2 eV. Each energy had a search for lower electronic states. rev-vdW-DF2's also tested for a magnet, and the other methods have spin only where it found one. Free molecules and solids were relaxed in rev-vdW-DF2 too, in cells and meshes of their own, and each method has one cutoff for them and the slab. Atoms count as bonded within 1.22 times the sum of their covalent radii plus 0.1 Å, and hollows of different stacking aren't told apart. Wavenumbers are with the slab held still, so by the reduced mass the stretch of a bond to one of its atoms is too low, by up to about half where that atom is much the lighter.", "search": "The learned potential PET-MAD relaxed 112 starts, which were made by docking it at random sites. It then tried 96 changes to the lowest. Another learned potential relaxed 144 more starts. DFT relaxed 5 of the proposed structures.", "known_errors": ["Against 9 binding energies of H, O and small molecules on Ru, Rh and Ir, derived from measurements, the mean absolute error was 0.33 eV (29% of the mean size) in rev-vdW-DF2, 0.49 (43%) in r²SCAN+rVV10, 0.33 (29%) in optB88-vdW and 0.29 (25%) in RPBE. In rev-vdW-DF2, all of them were too strong. RPBE's error is mostly that of NH₃ and two alkanes, which it binds too weakly or not at all. In rev-vdW-DF2, 7 differences between them of over 0.2 eV (0.61 on average) were 25% off, and 100% had the right sign. So rev-vdW-DF2 missed our pass mark (0.2 eV and 25%, with differences under 50% off and 85% right in sign). Trends between faces are barely tested. No measured case had a halogen, a precursor or a large ligand, or was on Mo or a compound.", "A random 75 early fragments were searched again, about three times as hard and from another seed. In rev-vdW-DF2 that found a state over 0.1 eV lower (3% of a mean formation energy) in 6 of them, by at most 0.8 eV. The larger ones among them had had about 50 to 65 starts on PET-MAD, where later ones have 112."], "first_starts_that_became_something_else_on_PET-MAD": {"CH3NC(CH3)NC* + H*": 1, "cyclo[C(CH3)N(CH3)CHN]*": 1}, "formation_energy_eV": {"reaction": "4 CH4(g) + 2 NH3(g) → CH3NC(CH3)NCH* + 7.5 H2(g)", "rev-vdW-DF2": 2.98, "r²SCAN+rVV10": 3.45, "optB88-vdW": 2.96, "RPBE": 5.4, "range": "2.44 eV, 66% of their mean size (0.49 eV without RPBE)", "signs": "agree"}, "in_rev-vdW-DF2": {"bonded": "C to 2 Ru; N to 2 Ru; N to 1 Ru", "bonds_to_the_slab_Å": {"C1–Ru(s)": [2.09, 2.15], "N3–Ru(s)": [2.08, 2.15], "N9–Ru(s)": [2.16]}, "own_bonds_Å": {"C1–N3": 1.44, "N3–C4": 1.4, "C4–C5": 1.5, "C4–N9": 1.31, "N9–C10": 1.47}, "bader_charge_e": -0.69, "bader_charges_e": {"C1": -0.01, "N3": -1.07, "C4": 0.96, "C5": 0.02, "N9": -1.09, "C10": 0.31}, "work_function_eV": {"clean": 4.87, "with_it": 4.09}, "d_band_centre_of_the_bonded_atoms_when_clean_eV": -1.45, "largest_move_of_a_slab_atom_Å": 0.1, "wavenumbers_cm-1": "63 85 105 147 171 228 263 280 337 352 383 503 554 563 653 719 817 934 988 1005 1065 1079 1105 1180 1253 1348 1373 1409 1411 1428 1434 1509 2903 2932 2938 2973 2978 2992 3047", "poses_and_their_eV_above_it_on_the_structures_mesh": [["C to 2 Ru; N to 2 Ru; N to 1 Ru", 0.0], ["C to 2 Ru; N to 2 Ru; N to 1 Ru", 0.07], ["C to 2 Ru; N to 2 Ru (×2); C to 1 Ru", 0.11], ["C to 1 Ru; N to 1 Ru; N to 2 Ru", 0.14], ["C to 3 Ru; N to 2 Ru; N to 1 Ru", 0.24]], "structure_Å": "C1 0.00 0.00 0.55; H2 -0.38 -0.50 1.46; N3 -0.29 1.41 0.51; C4 -0.98 2.05 1.55; C5 -0.51 1.81 2.95; H6 -1.30 1.32 3.55; H7 0.39 1.17 2.95; H8 -0.26 2.76 3.45; N9 -2.00 2.81 1.25; C10 -2.62 3.55 2.36; H11 -1.88 4.20 2.86; H12 -3.05 2.86 3.11; H13 -3.42 4.19 1.96; Ru(s) -0.37 -0.82 -1.40; Ru(s) 1.89 -0.55 -0.14; Ru(s) -0.67 1.87 -1.48; Ru(s) 1.64 2.13 -0.15; Ru(s) -2.94 2.98 -0.68"}, "run_times": ["a search for a fragment's poses with the learned potential PET-MAD (93 atoms): 838 s on 16 vCPUs (AMD EPYC).", "relaxations with a learned potential, and not DFT (93 atoms): 15 s on one shared H100.", "rev-vdW-DF2 relaxation of a slab, 6 runs (80 to 93 atoms): 45 to 461 s each on 16 vCPUs (AMD EPYC, Intel Xeon).", "rev-vdW-DF2 single point on a slab, with a search for lower electronic states, 3 runs (80 to 93 atoms): 31 to 524 s each on 16 vCPUs (AMD EPYC, Intel Xeon).", "r²SCAN+rVV10 single point on a slab, with a search for lower electronic states, 2 runs (80 to 93 atoms): 170 to 308 s each on 16 vCPUs (AMD EPYC).", "optB88-vdW single point on a slab, with a search for lower electronic states, 2 runs (80 to 93 atoms): 45 to 127 s each on 16 vCPUs (AMD EPYC, Intel Xeon).", "RPBE single point on a slab, with a search for lower electronic states, 2 runs (80 to 93 atoms): 39 to 95 s each on 16 vCPUs (AMD EPYC, Intel Xeon).", "rev-vdW-DF2 force constants of an adsorbate by finite differences in the DFT code, 3 runs (93 atoms): 581 to 758 s each on 16 vCPUs (AMD EPYC)."]}